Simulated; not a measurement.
{"film": "Pt", "face": "Pt(111)", "precursor": "Pt(acac)2", "co_reactants": ["H2O2"], "abbreviations": {"Hacac": "acetylacetone (enol), C5H8O2", "acac": "acetylacetonate, C5H7O2"}, "about": "A calculated cycle of thermal atomic layer deposition (ALD), in growth on one face of the film itself, so it says nothing of nucleation on another material. Its values are calculated, and use a measurement only where they say so. The precursor and the process may never have been tried, and volatility wasn't calculated. * marks an adsorbed species, (g) a gas and (s) a solid. Formulas show which atoms are joined, and no multiple bonds.", "caveat": "In rev-vdW-DF2's tests of this slab with Cl, CO and an adatom, a finer k-mesh than the energies' moved an energy of adsorption by up to 0.02 eV (1.5%), a wider cell (where the site was the same) by 0.03 eV (1.7%), and more held layers by 0.04 eV (2.7%), where the percentages are of those energies' mean size.", "series": ["Thermal ALD on Pt(111) with H2O2, in which the metal's precursor changes", "Thermal ALD on Pt(111) from Pt(acac)2, in which the co-reactant changes", "Thermal ALD from Pt(acac)2 and H2O2, in which the film or its face changes"], "conditions": "Pt(acac)2 at 10 Pa for 2 s, then H2O2 at 100 Pa for 10 s, each followed by 5 s in vacuum.", "method": {"slab": "The slab was cut from the crystal at rev-vdW-DF2's lattice (a = 3.954 Å), and is 6.8 Å thick, with its lowest 50% of atoms held.", "dft": "Plane-wave PAW DFT in our DFT code. Each adsorbed fragment and each step was calculated alone on a slab about 11 to 14 Å wide. Learned potentials proposed poses and paths, and rev-vdW-DF2 gave the structures and the adsorbates' harmonic vibrations. r²SCAN+rVV10, optB88-vdW and RPBE are single points on those. optB88-vdW is close kin to rev-vdW-DF2, so their agreement shows little. RPBE has no dispersion, and can leave a molecule unbound on those structures, which acts as a false barrier to its landing, so its kinetics means little for bulky precursors.", "network": "The steps were listed by rule: the loss of each ligand, the scissions of small fragments, chosen transfers of H and of ligands, and the ways to volatile products. A step outside that list may be faster. A metal complex or silane that any of our cycles doses is taken only in the pose in which it lands, even where a step makes it on the face. Some have a form that is lower by 0.2 to about 2 eV, so such a step can be far too slow. A larger ligand breaks down only by the one or two routes that a rough search with the learned potential PET-MAD found easiest, and takes H in one order. That choice matters: for one Ru precursor, adding other cycles' carbon fragments cut the growth 7 to 600 times, and the precursor's own deposition thousands of times.", "rates": "Harmonic transition-state theory, on the adsorbates' own modes less a saddle's lowest, with those under 50 cm⁻¹ raised to that, and ideal gases with their full entropy. There's no tunnelling, and equivalent paths count once. Diffusion and a molecule's landing in its adsorbed state are assumed to have no barrier. An atom joins or leaves a solid, with no barrier, as a bare adatom. On a flat face a lone one usually lies well above the solid, so the last ligand may leave more easily at a real step or island. A metal atom can also do so with one of the face's O, as at a kink, and in a further run with one halogen. Either can give etching, which may or may not be real. Where DFT's layers of a compound film's own elements, or of Al or Zn, gather into islands, atoms also pass straight between those and the solids, which can speed etching as well as growth, though a step's values are a lone adatom's. Other atoms first have to leave theirs.", "simulation": "Our own mean-field rate equations, with 15 sites a nm² and nothing fitted to measurements, ran from the clean face for up to 100 cycles. Residues can go on building up for thousands, so even a growth that isn't marked as still changing may later fall, or stop. By-products never return, one with a metal, Si or B but no C or H leaves no faster than its vapour pressure in that functional allows (where it isn't also a reactant, and the calculated solids and 100 Pa of O2 can make it up; RPBE's is often many powers of ten above the others', and can give false etching), and the face keeps its structure. In a cycle, residues stay on top and block the face, and a solid that their chemical potentials favour is only noted. The precursor was also run by itself, on the steps that all its cycles on this face share, and once more with its metal's carbides, nitrides, oxides and phosphides free to grow and one atomic layer of the film within reach. Any carbon of its own can also become graphite, with no barrier, in a third such run, and in no other. In those three its own O, and its N except on a nitride, are crowded as its other fragments are. No other solid has a surface of its own, so the model can miss the growth of an oxide that ends a real window. The cycles ended sooner only where they repeated exactly, or were very slow to integrate. Any others are marked as still changing if their deposit varied by over 5% plus 0.005 atoms a nm² in the last 30, unless they swing. A swing's mean can depend on the time steps. Bare foreign adatoms that are under 1e-20 a site name no solid, unless the face also holds islands of them, or bare carbon chains.", "crowding": "A fragment's binding weakens as in DFT's layers of it, or of one with the same two or more atoms other than H, and steeply beyond the densest, which a small cell can make too sharp for a large ligand. Any other, and NH3, is raised by the layer's spreading pressure times its van der Waals footprint, and if it's volatile by at most its binding. Any attraction in DFT's layers is left out, unless single atoms gather into islands. A gas with a calculated vapour pressure counts as volatile above 1e-4 Pa, a sharp switch that can itself start or stop the growth. Only this cycle's own layers lend their curves, so another cycle on this face may crowd the same fragment differently. A molecule that may lie on top of the layer takes almost no room, so one that evaporates slowly can pile up past a layer. A metal complex's saddle is raised as its reactants are, and any other by the mean of its two sides. There are no hydrogen bonds between unlike species, so NH3 and H2O are hindered too much. In 5678 of our rev-vdW-DF2 calculations of a fragment or a saddle in a layer of another, made after this rule was chosen, the mean rise was 0.52 eV, and 0.80 eV by this rule, whose mean error was 0.50 eV (77% of the rises' mean size). 40% of those layers were of O, CO, Cl or F, and 75% on pure metals. A full layer can jam, since a step's products need their whole size in it, which can give a false lack of growth. Growth can be very sensitive to those sizes: making one residue 7% smaller cut one cycle's a hundredfold, and giving fragments that differ only in H their own sizes, in place of one, moved some onsets by over 200 K, in several functionals alike. The model also assumes that H crowds only H, that bare metal atoms crowd only each other, that a co-reactant's own O, N, halogen, Si, B, Al or Zn species crowd only each other (but for O beside a halide or oxide precursor), and that all the rest crowd each other. In DFT's layers those groups do crowd each other. The assumption stands in for a real layer's defects and for reactions on top of it, so the groups' amounts can add up to more than a real face holds. One further run has a single group. Where a layer was calculated in two cells, and its lone fragment binds more strongly in the wider one than in the narrower, that gain is left out, as is any smaller repulsion."}, "checks_against_measurements": ["This model missed our pass mark against published processes (70% of each outcome right, and temperatures within 50 K, better than guessing their median and 75% in order). So did an earlier version, whose cases guided its changes. It ran at its own doses, on flat faces, and is fitted to no case, but wasn't built blind to any. Growth counted, self-limited or not, at any temperature that the paper tried, unless one foreign solid stayed favoured. The figures are rev-vdW-DF2's. Its new cases are too few for a pass. Of 6 processes that grew the metal, it grew it in 3, but all of those are just old cases with one more dose. In 6 that grew an oxide or a nitride, it grew no metal, but nothing else either. For 7 precursors, its temperatures of decomposition were a mean 219 K from the published ones (42% of the absolute temperature; +162 K with its sign), or 120 K (23%; +40 K) if their carbon can become graphite, against 85 K for guessing their median. Many of the published ones are only upper bounds, and one is disputed. On the old cases, which are no test of the changes, it grew the metal in 19 of the 24 that did (RPBE in 4, and rev-vdW-DF2 in 2 if every adsorbate crowds every other), and wrongly in 3 of the 11 that didn't. It was off by 78 K (16%; +58 K) in 18 lowest reported temperatures of growth, against 47 K for guessing, and by 267 K (50%; +255 K) in 8 of decomposition, or 126 K (24%; +37 K) with graphite, against 86 K. Temperatures outside 50 to 650 °C count as those ends, and without graphite 9 of the 15 precursors didn't decompose below 650 °C. Most of the processes that grew the metal burn the ligands of Ru, Rh or Ir, and none confirms the model's growth from a chloride, or of a silicide or an aluminide.", "The model also missed our pass mark on published processes for Co, Cu, Ni, Pt, W and four nitrides, with no silicide or aluminide among them. They were listed beforehand, but the model was then changed after runs on closely related cycles, and a few weren't calculated. In rev-vdW-DF2 it grew the metal in 13 of 15 that did (7 if every adsorbate crowds every other, and 4 in RPBE), though two of those were only a Cu precursor's own decomposition. The count stayed at 13 until more of nitrogen's steps were added, which made it 14, but that came after these results had been seen, so the gain is no test. It grew the metal in just 2 of 12 more that had been set aside as poorer tests. It grew a conducting nitride in 2 of 10 that did, and only from 450 °C. Of 28 that gave an oxide, another nitride or nothing, it wrongly grew the conductor in 11 (4 with that crowding), and nothing in 14. With O₂ or O₃ as the only co-reactant, all 12 processes of Co, Cu, Ni and W really gave oxides, but it gave the metal in 7. It was off by a mean 122 K (23% of the absolute temperature; +89 K with its sign) in 11 lowest reported temperatures of growth, most of all on the nitrides, against 79 K for guessing their median. In 11 temperatures of decomposition, many only bounds and none on Cu or Ni, it was off by 264 K (51%; +264 K), or 135 K (26%; +84 K) with graphite, against 66 K. Those figures count as 650 °C the 2 that didn't grow below that, and the 7 that didn't decompose (1 with graphite).", "Against the tabulated enthalpies of 26 whole reactions of 12 precursors (halides, carbonyls and RuO₄), for each molecule of precursor, the mean absolute error was 1.57 eV (47% of the mean size) in rev-vdW-DF2, 1.59 (47%) in r²SCAN+rVV10, 1.94 (57%) in optB88-vdW and 1.76 (52%) in RPBE. Every one was too far uphill in every method, so the methods' spread doesn't show this error. VASP repeated three of them in all but RPBE, and was a further 0.05 to 0.36 eV uphill (2% to 13% of the error). In rev-vdW-DF2, 93 differences between them of over 0.3 eV (5.1 on average) were 15% off, and 95% had the right sign. So rev-vdW-DF2 missed our pass mark (0.5 eV and 15%). For 3 that burn two precursors' ligands, the mean absolute error was 5.53 eV (8.9% of the mean size) in rev-vdW-DF2, 4.46 (7.1%) in r²SCAN+rVV10, 5.67 (9.1%) in optB88-vdW and 4.88 (7.8%) in RPBE. So rev-vdW-DF2 missed our pass mark (the same).", "Against 15 barriers of small molecules on Ru, Rh, Ir and NiAl, derived from measurements (three are those of functionals that match molecular beams, one of them RPBE), the mean absolute error was 0.41 eV (46% of the mean size) in rev-vdW-DF2, 0.50 (55%) in r²SCAN+rVV10, 0.35 (39%) in optB88-vdW and 0.16 (18%) in RPBE. On average rev-vdW-DF2 put the 7 from the gas 0.56 eV (77%) too low, the 5 splittings on the surface 0.29 eV (31%) too low and the 3 recombinations 0.28 eV (22%) too high. In rev-vdW-DF2, 29 differences between them of over 0.2 eV (0.87 on average) were 58% off, and 86% had the right sign. So rev-vdW-DF2 missed our pass mark (0.2 eV and 25%, with differences under 50% off and 85% right in sign). RPBE met it. Trends between faces are barely tested. No measured case had a halogen, a precursor or a large ligand, or was on Mo or a silicide.", "Against 9 binding energies of H, O and small molecules on Ru, Rh and Ir, derived from measurements, the mean absolute error was 0.33 eV (29% of the mean size) in rev-vdW-DF2, 0.49 (43%) in r²SCAN+rVV10, 0.33 (29%) in optB88-vdW and 0.29 (25%) in RPBE. In rev-vdW-DF2, all of them were too strong. RPBE's error is mostly that of NH₃ and two alkanes, which it binds too weakly or not at all. In rev-vdW-DF2, 7 differences between them of over 0.2 eV (0.61 on average) were 25% off, and 100% had the right sign. So rev-vdW-DF2 missed our pass mark (0.2 eV and 25%, with differences under 50% off and 85% right in sign). Trends between faces are barely tested. No measured case had a halogen, a precursor or a large ligand, or was on Mo or a compound."], "this_network": {"fragments": 71, "steps": {"with a saddle": 130, "with no saddle on their lowest proposed path": 3, "with an estimated top": 3, "left out for want of a value": 1}, "layers": 11, "left_out": ["CH3OH* → CH3* + OH*"]}, "how_steps_are_given": "Each functional's list is the reaction energy and the barrier (electronic, in eV), and log10 of the rate constant per second at 200, 300 and 400 °C. All are for the bare face, and count from reactants that lie apart, so crowding changes them. A rate is the constant times each reactant's coverage, and a landing's is for one site at its dose's pressure. The bonds and the prefactor are rev-vdW-DF2's, and the prefactor goes with the electronic barrier at 300 °C. The lists of fastest steps rank only scissions, chosen transfers and desorption, and not additions or most other reverse steps, which may be faster.", "cycle": {"simulation": "rev-vdW-DF2's at 300 °C", "outcome": "self-limited growth", "its last cycle's balance for each Pt atom, to two figures, without traces but with side reactions, which an endless supply of gas can make huge": "Pt(acac)2(g) + 210 H2O2(g) → Pt(s) + 0.4 Hacac(g) + 6.9 CO2(g) + 1.1 CO(g) + 2.7 H2(g) + 98 O2(g) + 210 H2O(g)", "route": "One closed route along that cycle's net flows, for one unit of Pt. Others run beside it, so its net reaction needn't be the balance.", "net": {"reaction": "Pt(acac)2(g) + 23 H2O2(g) → Pt(s) + 10 CO2(g) + 30 H2O(g)", "electronic energy, and free energy at 200, 300 and 400 °C with each gas at 1 bar, in eV": {"rev-vdW-DF2": [-71.55, -82.53, -84.69, -86.79], "r²SCAN+rVV10": [-73.99, -84.97, -87.13, -89.23], "optB88-vdW": [-71.28, -82.26, -84.42, -86.52], "RPBE": [-73.88, -84.86, -87.02, -89.12]}, "agreement": "The functionals agree on the sign at 300 °C, where they differ by up to 2.71 eV, or 3% of its mean size.", "by_other_methods": {"about": "Enthalpy at 298 K, partly from measurement. The gases and the solid's free atoms are in each method, in Gaussians, with rev-vdW-DF2's vibrations. The atoms condense by their elements' measured enthalpies of sublimation (CRC Handbook, 2000), and a compound forms from its elements in rev-vdW-DF2. It has no spin–orbit coupling, whose lowering of a heavy atom would put deposition further downhill. No rate or simulation uses it. Against the tabulated enthalpies of 12 reductions of gaseous halides and oxides by H₂, the mean absolute error was 0.46 eV (20% of the mean size) in ωB97M-V, 0.55 (23%) in ωB97M(2) and 0.35 (15%) in CCSD(T). So ωB97M-V missed our pass mark (0.5 eV and 15%). On the 26 reactions by which the slabs' methods were checked, the mean absolute error was 0.72 eV (21% of the mean size) in ωB97M-V, 0.85 (25%) in ωB97M(2) and 0.32 (9.4%) in CCSD(T). On the 3 that burn ligands, the mean absolute error was 1.68 eV (2.7% of the mean size) in ωB97M-V, 1.68 (2.7%) in ωB97M(2) and 0.32 (2.1%) in CCSD(T) (on the 1 that gave a value). No scored case had Rh or Ir.", "enthalpy_at_25_°C_eV": {"CCSD(T)": -77.64, "ωB97M-V": -76.31, "ωB97M(2)": -77.28}}}, "doses": [{"dose": "Pt(acac)2", "sum": "Pt(acac)2(g) + 8 O* → Pt(s) + 4 CO2(g) + 3 CH2C* + 4 H2O(g)", "steps": [{"step": "Pt(acac)2(g) → Pt(acac)2*", "rev-vdW-DF2": [-2.47, 0.0, 3.6, 3.6, 3.5], "r²SCAN+rVV10": [-3.2, 0.0, 3.6, 3.6, 3.5], "optB88-vdW": [-2.62, 0.0, 3.6, 3.6, 3.5], "RPBE": [0.64, 0.64, -11.1, -9.8, -8.8]}, {"step": "Pt(acac)2* → Pt(CH3C(O)CHC(CH2)O)(acac)* + H*", "rev-vdW-DF2": [-0.35, 0.69, 6.0, 7.0, 7.7], "r²SCAN+rVV10": [-0.57, 0.59, 7.0, 7.9, 8.5], "optB88-vdW": [-0.18, 0.86, 4.1, 5.5, 6.5], "RPBE": [0.06, 1.07, 1.9, 3.7, 4.9], "bonds_at_the_saddle": "C–H 1.46 Å", "log10_prefactor": 13.1}, {"step": "Pt(CH3C(O)CHC(CH2)O)(acac)* → Pt(acac)* + CH3C(O)CHC(CH2)O*", "note": "Its top is the highest of several saddles.", "rev-vdW-DF2": [0.57, 1.1, 4.0, 6.0, 7.4], "r²SCAN+rVV10": [0.66, 1.15, 3.4, 5.5, 7.0], "optB88-vdW": [0.58, 1.09, 4.1, 6.1, 7.5], "RPBE": [-0.47, 0.61, 9.2, 10.3, 11.1], "bonds_at_the_saddle": "Pt–O 3.10 Å", "log10_prefactor": 15.7}, {"step": "Pt(acac)* → Pt(CH3C(O)CHC(CH2)O)* + H*", "rev-vdW-DF2": [-0.24, 0.79, 4.6, 5.8, 6.6], "r²SCAN+rVV10": [-0.56, 0.58, 6.8, 7.6, 8.1], "optB88-vdW": [-0.11, 0.93, 3.1, 4.6, 5.6], "RPBE": [0.76, 1.76, -5.8, -2.8, -0.7], "bonds_at_the_saddle": "C–H 1.45 Å", "log10_prefactor": 12.7}, {"step": "Pt(CH3C(O)CHC(CH2)O)* → Pt* + CH3C(O)CHC(CH2)O*", "rev-vdW-DF2": [0.56, 0.97, 3.5, 5.2, 6.5], "r²SCAN+rVV10": [0.46, 1.0, 3.2, 5.0, 6.3], "optB88-vdW": [0.63, 1.0, 3.1, 5.0, 6.3], "RPBE": [0.55, 0.95, 3.7, 5.4, 6.6], "bonds_at_the_saddle": "Pt–O 3.02 Å", "log10_prefactor": 13.8}, {"step": "CH3C(O)CHC(CH2)O* → CH2C(O)CHC(CH2)O* + H*", "times": "2", "rev-vdW-DF2": [-0.08, 0.82, 5.0, 6.2, 7.1], "r²SCAN+rVV10": [-0.27, 0.74, 5.9, 7.0, 7.8], "optB88-vdW": [0.04, 0.94, 3.7, 5.2, 6.2], "RPBE": [0.34, 1.2, 0.9, 2.9, 4.3], "bonds_at_the_saddle": "C–H 1.45 Å", "log10_prefactor": 13.4}, {"step": "CH2C(O)CHC(CH2)O* → CH2C(O)CHC(CH)O* + H*", "times": "2", "rev-vdW-DF2": [0.14, 0.85, 5.7, 7.0, 8.0], "r²SCAN+rVV10": [0.17, 0.95, 4.7, 6.2, 7.4], "optB88-vdW": [0.23, 0.93, 4.9, 6.4, 7.5], "RPBE": [-0.01, 0.68, 7.5, 8.6, 9.4], "bonds_at_the_saddle": "C–H 1.53 Å", "log10_prefactor": 14.6}, {"step": "CH2C(O)CHC(CH)O* → CH2C(O)CHCO* + CH*", "times": "2", "rev-vdW-DF2": [-0.7, 0.82, 5.0, 6.4, 7.4], "r²SCAN+rVV10": [-0.83, 0.81, 5.1, 6.5, 7.5], "optB88-vdW": [-0.67, 0.91, 4.1, 5.6, 6.8], "RPBE": [-0.7, 0.93, 3.8, 5.4, 6.5], "bonds_at_the_saddle": "C–C 1.84 Å", "log10_prefactor": 13.6}, {"step": "CH2C(O)CHCO* → CH2C(CH)O* + CO*", "times": "2", "rev-vdW-DF2": [-0.48, 0.91, 5.0, 6.7, 7.9], "r²SCAN+rVV10": [-0.47, 1.04, 3.7, 5.6, 6.9], "optB88-vdW": [-0.45, 0.88, 5.4, 7.0, 8.1], "RPBE": [-0.73, 0.64, 7.9, 9.1, 9.9], "bonds_at_the_saddle": "C–C 2.17 Å", "log10_prefactor": 14.7}, {"step": "CH2C(CH)O* → CH2C(C)O* + H*", "times": "2", "rev-vdW-DF2": [-0.04, 0.49, 9.2, 9.9, 10.4], "r²SCAN+rVV10": [-0.17, 0.42, 10.0, 10.6, 11.0], "optB88-vdW": [0.06, 0.59, 8.1, 9.0, 9.6], "RPBE": [0.03, 0.58, 8.2, 9.1, 9.7], "bonds_at_the_saddle": "C–H 1.48 Å", "log10_prefactor": 14.2}, {"step": "CH2C(C)O* → CH2CO* + C*", "times": "2", "rev-vdW-DF2": [-0.34, 0.68, 6.0, 7.3, 8.1], "r²SCAN+rVV10": [-0.52, 0.62, 6.6, 7.7, 8.5], "optB88-vdW": [-0.31, 0.73, 5.4, 6.7, 7.7], "RPBE": [-0.22, 0.82, 4.5, 6.0, 7.1], "bonds_at_the_saddle": "C–C 1.99 Å", "log10_prefactor": 13.2}, {"step": "CH2CO* → CHCO* + H*", "times": "2", "rev-vdW-DF2": [-0.06, 0.71, 6.5, 7.6, 8.4], "r²SCAN+rVV10": [-0.18, 0.64, 7.2, 8.2, 8.9], "optB88-vdW": [0.07, 0.83, 5.2, 6.5, 7.5], "RPBE": [0.08, 0.85, 5.0, 6.4, 7.4], "bonds_at_the_saddle": "C–H 1.49 Å", "log10_prefactor": 13.8}, {"step": "CHCO* → CO* + CH*", "times": "2", "rev-vdW-DF2": [-1.0, 0.75, 6.0, 7.4, 8.3], "r²SCAN+rVV10": [-1.16, 0.69, 6.7, 7.9, 8.8], "optB88-vdW": [-0.95, 0.79, 5.6, 7.0, 8.0], "RPBE": [-0.95, 0.76, 5.9, 7.3, 8.2], "bonds_at_the_saddle": "C–C 1.87 Å", "log10_prefactor": 13.9}, {"step": "CO* + O* → CO2*", "times": "4", "rev-vdW-DF2": [-0.09, 1.02, 2.1, 4.0, 5.4], "r²SCAN+rVV10": [0.17, 1.14, 0.8, 3.0, 4.5], "optB88-vdW": [-0.21, 0.98, 2.5, 4.4, 5.7], "RPBE": [-0.72, 0.95, 2.9, 4.7, 6.0], "bonds_at_the_saddle": "O–C 1.96 Å", "log10_prefactor": 13.0}, {"step": "CO2* → CO2(g)", "times": "4", "rev-vdW-DF2": [0.17, 0.17, 12.3, 12.5, 12.6], "r²SCAN+rVV10": [0.26, 0.26, 11.4, 11.7, 11.9], "optB88-vdW": [0.23, 0.23, 11.7, 12.0, 12.2], "RPBE": [-0.1, 0.0, 13.0, 13.1, 13.1], "log10_prefactor": 14.0}, {"step": "CH* → C* + H*", "rev-vdW-DF2": [0.46, 1.2, 1.6, 3.6, 5.1], "r²SCAN+rVV10": [0.29, 1.1, 2.6, 4.5, 5.8], "optB88-vdW": [0.55, 1.3, 0.5, 2.8, 4.4], "RPBE": [0.61, 1.36, -0.1, 2.2, 3.9], "bonds_at_the_saddle": "C–H 1.54 Å", "log10_prefactor": 14.2}, {"step": "CH* + C* → CHC*", "times": "3", "rev-vdW-DF2": [0.85, 1.52, -3.2, -0.4, 1.6], "r²SCAN+rVV10": [1.0, 1.57, -3.8, -0.9, 1.2], "optB88-vdW": [0.84, 1.59, -4.0, -1.1, 1.0], "RPBE": [0.84, 1.65, -4.6, -1.5, 0.6], "bonds_at_the_saddle": "C–C 1.52 Å", "log10_prefactor": 13.0}, {"step": "CHC* + H* → CH2C*", "times": "3", "rev-vdW-DF2": [-0.87, 0.63, 6.2, 7.4, 8.2], "r²SCAN+rVV10": [-0.76, 0.76, 4.8, 6.2, 7.2], "optB88-vdW": [-1.0, 0.56, 7.0, 8.0, 8.8], "RPBE": [-1.04, 0.58, 6.7, 7.8, 8.6], "bonds_at_the_saddle": "C–H 1.70 Å", "log10_prefactor": 12.9}, {"step": "H* + O* → OH*", "times": "4", "rev-vdW-DF2": [0.03, 1.01, 2.4, 4.3, 5.7], "r²SCAN+rVV10": [0.15, 1.2, 0.3, 2.6, 4.2], "optB88-vdW": [-0.04, 0.97, 2.8, 4.7, 6.0], "RPBE": [-0.11, 0.94, 3.2, 5.0, 6.2], "bonds_at_the_saddle": "O–H 1.64 Å", "log10_prefactor": 13.2}, {"step": "OH* + H* → H2O*", "times": "4", "rev-vdW-DF2": [-0.59, 0.3, 9.9, 10.5, 10.9], "r²SCAN+rVV10": [-0.45, 0.45, 8.3, 9.2, 9.8], "optB88-vdW": [-0.66, 0.25, 10.4, 10.9, 11.3], "RPBE": [-0.82, 0.18, 11.2, 11.5, 11.8], "bonds_at_the_saddle": "O–H 1.67 Å", "log10_prefactor": 13.1}, {"step": "H2O* → H2O(g)", "times": "4", "rev-vdW-DF2": [0.4, 0.4, 11.0, 11.5, 11.9], "r²SCAN+rVV10": [0.54, 0.54, 9.5, 10.3, 10.8], "optB88-vdW": [0.41, 0.41, 10.9, 11.5, 11.8], "RPBE": [-0.01, 0.0, 13.0, 13.1, 13.1], "log10_prefactor": 15.1}, {"step": "Pt* → Pt(s)", "reaction_energy_eV": {"rev-vdW-DF2": -1.16, "r²SCAN+rVV10": -1.13, "optB88-vdW": -1.11, "RPBE": -1.03}}]}, {"dose": "H2O2", "sum": "23 H2O2(g) + 3 CH2C* → 6 CO2(g) + 26 H2O(g) + 8 O*", "steps": [{"step": "H2O2(g) → H2O2*", "times": "23", "rev-vdW-DF2": [-0.5, 0.0, 5.1, 5.1, 5.1], "r²SCAN+rVV10": [-0.66, 0.0, 5.1, 5.1, 5.1], "optB88-vdW": [-0.52, 0.0, 5.1, 5.1, 5.1], "RPBE": [0.05, 0.05, 1.7, 2.0, 2.2]}, {"step": "H2O2* → 2 OH*", "times": "23", "rev-vdW-DF2": [-1.65, 0.14, 11.1, 11.4, 11.6], "r²SCAN+rVV10": [-1.94, 0.14, 11.1, 11.3, 11.5], "optB88-vdW": [-1.61, 0.14, 11.1, 11.3, 11.5], "RPBE": [-1.28, 0.31, 9.3, 9.9, 10.3], "bonds_at_the_saddle": "O–O 1.57 Å", "log10_prefactor": 12.6}, {"step": "2 OH* → H2O* + O*", "times": "26", "rev-vdW-DF2": [-0.62, 0.0, 13.0, 13.1, 13.1], "r²SCAN+rVV10": [-0.6, 0.0, 13.0, 13.1, 13.1], "optB88-vdW": [-0.62, 0.0, 13.0, 13.1, 13.1], "RPBE": [-0.71, 0.0, 13.0, 13.1, 13.1], "bonds_at_the_saddle": "O–H 1.18 Å, H–O 1.24 Å", "log10_prefactor": 13.1}, {"step": "CH2C* + O* → CHC* + OH*", "times": "3", "rev-vdW-DF2": [0.9, 1.47, -0.9, 1.6, 3.3], "r²SCAN+rVV10": [0.91, 1.62, -2.6, 0.2, 2.2], "optB88-vdW": [0.96, 1.5, -1.2, 1.3, 3.1], "RPBE": [0.93, 1.48, -1.0, 1.5, 3.3], "bonds_at_the_saddle": "C–H 1.41 Å, H–O 1.21 Å", "log10_prefactor": 14.5}, {"step": "CHC* + O* → CHCO*", "times": "3", "rev-vdW-DF2": [-1.59, 1.23, -0.4, 1.9, 3.5], "r²SCAN+rVV10": [-1.31, 1.42, -2.4, 0.3, 2.1], "optB88-vdW": [-1.7, 1.2, -0.1, 2.2, 3.8], "RPBE": [-2.02, 1.18, 0.2, 2.4, 3.9], "bonds_at_the_saddle": "C–O 2.05 Å", "log10_prefactor": 12.8}, {"step": "CHCO* → CO* + CH*", "times": "3", "values": "as above"}, {"step": "H2O* → H2O(g)", "times": "26", "values": "as above"}, {"step": "CH* → C* + H*", "times": "3", "values": "as above"}, {"step": "CO* + O* → CO2*", "times": "6", "values": "as above"}, {"step": "CO2* → CO2(g)", "times": "6", "values": "as above"}, {"step": "OH* + C* → COH*", "times": "3", "rev-vdW-DF2": [-1.29, 0.71, 5.7, 7.0, 7.9], "r²SCAN+rVV10": [-1.1, 0.84, 4.3, 5.8, 6.9], "optB88-vdW": [-1.31, 0.71, 5.7, 7.0, 8.0], "RPBE": [-1.55, 0.61, 6.8, 7.9, 8.7], "bonds_at_the_saddle": "C–O 2.21 Å", "log10_prefactor": 13.3}, {"step": "COH* → CO* + H*", "times": "3", "rev-vdW-DF2": [-0.48, 0.95, 4.2, 5.7, 6.8], "r²SCAN+rVV10": [-0.52, 1.0, 3.7, 5.3, 6.4], "optB88-vdW": [-0.47, 0.98, 3.9, 5.5, 6.6], "RPBE": [-0.48, 1.01, 3.6, 5.2, 6.4], "bonds_at_the_saddle": "O–H 1.31 Å", "log10_prefactor": 14.1}, {"step": "H* + O* → OH*", "times": "6", "values": "as above"}]}]}, "competing_reactions": {"fastest_steps_of_each_reactant_and_ligand": {"Pt(acac)2*": [{"step": "Pt(acac)2* → Pt(CH3C(O)CHC(CH2)O)(acac)* + H*", "values": "as above"}, {"step": "Pt(acac)2* → Pt(acac)* + acac*", "note": "Its top is the highest of several saddles.", "rev-vdW-DF2": [0.47, 1.03, 4.3, 6.1, 7.5], "r²SCAN+rVV10": [0.54, 1.06, 3.9, 5.8, 7.2], "optB88-vdW": [0.58, 1.06, 4.0, 5.9, 7.3], "RPBE": [-0.31, 0.65, 8.4, 9.5, 10.3], "bonds_at_the_saddle": "Pt–O 3.32 Å", "log10_prefactor": 15.2}, {"step": "Pt(acac)2* + O* → Pt(CH3C(O)CHC(CH2)O)(acac)* + OH*", "rev-vdW-DF2": [-0.33, 0.86, 4.3, 5.7, 6.7], "r²SCAN+rVV10": [-0.42, 0.89, 3.9, 5.4, 6.5], "optB88-vdW": [-0.22, 0.89, 4.0, 5.5, 6.5], "RPBE": [-0.05, 0.92, 3.6, 5.2, 6.2], "bonds_at_the_saddle": "C–H 1.57 Å, H–O 1.09 Å", "log10_prefactor": 13.3}, {"step": "Pt(acac)2* → Pt(acac)2(g)", "rev-vdW-DF2": [2.47, 2.47, -5.4, -0.9, 2.2], "r²SCAN+rVV10": [3.2, 3.2, -13.3, -7.4, -3.3], "optB88-vdW": [2.62, 2.62, -7.1, -2.2, 1.1], "RPBE": [-0.64, 0.0, 13.0, 13.1, 13.1], "log10_prefactor": 20.8}], "H2O2*": [{"step": "acac* + H2O2* → Hacac* + OOH*", "rev-vdW-DF2": [-0.14, 0.0, 13.0, 12.9, 12.7], "r²SCAN+rVV10": [-0.17, 0.0, 13.0, 13.1, 13.0], "optB88-vdW": [-0.11, 0.0, 12.8, 12.6, 12.5], "RPBE": [0.1, 0.1, 10.6, 10.8, 10.9], "bonds_at_the_saddle": "O–H 1.16 Å, O–H 1.29 Å", "log10_prefactor": 12.9}, {"step": "H2O2* → 2 OH*", "values": "as above"}, {"step": "H2O2* → H2O2(g)", "rev-vdW-DF2": [0.5, 0.5, 10.6, 11.4, 11.9], "r²SCAN+rVV10": [0.66, 0.66, 8.9, 10.0, 10.7], "optB88-vdW": [0.52, 0.52, 10.4, 11.2, 11.7], "RPBE": [-0.05, 0.0, 13.0, 13.1, 13.1], "log10_prefactor": 15.8}], "acac*": [{"step": "acac* + H2O2* → Hacac* + OOH*", "values": "as above"}, {"step": "acac* → CH3C(O)CHC(CH2)O* + H*", "rev-vdW-DF2": [-0.26, 0.74, 6.9, 8.1, 8.9], "r²SCAN+rVV10": [-0.45, 0.66, 7.8, 8.8, 9.5], "optB88-vdW": [-0.17, 0.82, 6.1, 7.4, 8.3], "RPBE": [-0.11, 0.92, 5.0, 6.5, 7.5], "bonds_at_the_saddle": "C–H 1.43 Å", "log10_prefactor": 14.5}, {"step": "acac* + O* → CH3C(O)CHC(CH2)O* + OH*", "rev-vdW-DF2": [-0.23, 0.92, 4.2, 5.7, 6.8], "r²SCAN+rVV10": [-0.3, 0.97, 3.6, 5.3, 6.4], "optB88-vdW": [-0.21, 0.91, 4.3, 5.8, 6.9], "RPBE": [-0.21, 0.9, 4.4, 5.9, 7.0], "bonds_at_the_saddle": "C–H 1.59 Å, H–O 1.10 Å", "log10_prefactor": 13.8}]}, "the_precursor_alone": {"about": "One dose and purge of the precursor on the clean face at 400 °C, in rev-vdW-DF2's simulation.", "gases_given_off_less_taken_up_per_nm2": {"H2(g)": 4.8, "CO(g)": 3.0, "Pt(acac)2(g)": -0.98, "Hacac(g)": 0.47, "C2H2(g)": 0.12}, "left_on_each_nm2": {"C*": 3.9, "C2*": 0.11}, "one_of_its_routes": "Pt(acac)2(g) → Pt(s) + 7/4 Hacac(g) + 1/2 CO(g) + 3/4 C*", "steps": [{"step": "Pt(acac)2(g) → Pt(acac)2*", "values": "as above"}, {"step": "Pt(acac)2* → Pt(CH3C(O)CHC(CH2)O)(acac)* + H*", "times": "1/4", "values": "as above"}, {"step": "Pt(CH3C(O)CHC(CH2)O)(acac)* → Pt(acac)* + CH3C(O)CHC(CH2)O*", "times": "1/4", "values": "as above"}, {"step": "Pt(acac)2* → Pt(acac)* + acac*", "times": "3/4", "values": "as above"}, {"step": "Pt(acac)* → Pt* + acac*", "rev-vdW-DF2": [0.57, 0.83, 4.2, 5.7, 6.7], "r²SCAN+rVV10": [0.36, 0.67, 5.9, 7.1, 7.9], "optB88-vdW": [0.7, 0.85, 3.9, 5.5, 6.5], "RPBE": [1.42, 1.49, -3.0, -0.4, 1.5], "bonds_at_the_saddle": "Pt–O 3.33 Å", "log10_prefactor": 12.9}, {"step": "CH3C(O)CHC(CH2)O* → CH2C(O)CHC(CH2)O* + H*", "times": "1/4", "values": "as above"}, {"step": "CH2C(O)CHC(CH2)O* → CH2C(O)CHC(CH)O* + H*", "times": "1/4", "values": "as above"}, {"step": "CH2C(O)CHC(CH)O* → CH2C(O)CHCO* + CH*", "times": "1/4", "values": "as above"}, {"step": "CH2C(O)CHCO* → CH2C(CH)O* + CO*", "times": "1/4", "values": "as above"}, {"step": "CH2C(CH)O* → CH2C(C)O* + H*", "times": "1/4", "values": "as above"}, {"step": "CH2C(C)O* → CH2CO* + C*", "times": "1/4", "values": "as above"}, {"step": "CH2CO* → CHCO* + H*", "times": "1/4", "values": "as above"}, {"step": "CHCO* → CO* + CH*", "times": "1/4", "values": "as above"}, {"step": "CO* → CO(g)", "times": "1/2", "rev-vdW-DF2": [1.92, 1.92, -3.7, -0.2, 2.2], "r²SCAN+rVV10": [2.15, 2.15, -6.1, -2.2, 0.5], "optB88-vdW": [1.82, 1.82, -2.6, 0.7, 2.9], "RPBE": [1.41, 1.41, 1.8, 4.3, 6.0], "log10_prefactor": 16.7}, {"step": "CH* → C* + H*", "times": "1/2", "values": "as above"}, {"step": "acac* + H* → Hacac*", "times": "7/4", "rev-vdW-DF2": [-0.29, 0.36, 10.2, 10.9, 11.4], "r²SCAN+rVV10": [-0.18, 0.54, 8.2, 9.3, 10.0], "optB88-vdW": [-0.33, 0.27, 11.2, 11.7, 12.0], "RPBE": [-0.3, 0.14, 12.5, 12.8, 13.0], "bonds_at_the_saddle": "O–H 1.31 Å", "log10_prefactor": 14.0}, {"step": "Hacac* → Hacac(g)", "times": "7/4", "rev-vdW-DF2": [1.22, 1.22, 6.8, 8.9, 10.4], "r²SCAN+rVV10": [1.67, 1.67, 2.0, 5.0, 7.0], "optB88-vdW": [1.22, 1.22, 6.8, 8.9, 10.4], "RPBE": [-0.52, 0.0, 13.0, 13.1, 13.1], "log10_prefactor": 19.6}, {"step": "Pt* → Pt(s)", "values": "as above"}]}, "by_thermodynamics": {"about": "Each reactant's most favourable overall reaction by itself or with the film, whatever its rate, among the calculated solids and this network's gases, by rev-vdW-DF2's free energy at 300 °C.", "Pt(acac)2": {"reaction": "Pt(acac)2(g) → Pt(s) + 9/2 C(s) + 2 CO2(g) + 7/2 CH4(g)", "electronic energy, and free energy at 200, 300 and 400 °C with each gas at 1 bar, in eV": {"rev-vdW-DF2": [-3.86, -6.95, -7.52, -8.09], "r²SCAN+rVV10": [-3.88, -6.97, -7.55, -8.11], "optB88-vdW": [-3.83, -6.92, -7.5, -8.06], "RPBE": [-3.96, -7.05, -7.63, -8.19]}, "agreement": "The functionals agree on the sign at 300 °C, where they differ by up to 0.13 eV, or 2% of its mean size."}, "H2O2": {"reaction": "3/4 Pt(s) + H2O2(g) → 1/4 Pt3O4(s) + H2O(g)", "electronic energy, and free energy at 200, 300 and 400 °C with each gas at 1 bar, in eV": {"rev-vdW-DF2": [-1.96, -1.85, -1.82, -1.8], "r²SCAN+rVV10": [-2.16, -2.05, -2.03, -2.0], "optB88-vdW": [-2.08, -1.97, -1.94, -1.92], "RPBE": [-1.64, -1.53, -1.51, -1.48]}, "agreement": "The functionals agree on the sign at 300 °C, where they differ by up to 0.52 eV, or 28% of its mean size."}}, "decomposition_in_the_gas": {"method": "Single points in Gaussian bases in our DFT code, on PBE0-D3(BJ) structures, for the single steps that a search with the learned potential OrbMol-v2 found likeliest. Saddles have transition-state theory's rates, and bonds that break without one a ceiling, from rejoining at every collision. The rates are for 10 Pa of the vapour in 100 Pa of N2, and are forward ones alone, so less is lost where the products rejoin. Surfaces, chains and routes of several steps aren't counted, and can be far faster. Against 5 measured rates of silanes' and aluminium alkyls' eliminations at high pressure, the rates were off by a mean factor of 18.1 in ωB97M-V, 19.8 in PBE0-D3(BJ) and 86.0 in r²SCAN-D4. As free-energy barriers, in ωB97M-V, 8 differences between them of over 0.2 eV (0.68 on average) were 29% off, and 100% had the right sign. So ωB97M-V missed our pass mark (tenfold, with differences under 50% off and 85% right in sign). No transition metal's rate was checked, nor the slowing at low pressure. These rates aren't in the simulation.", "Pt(acac)2": {"fastest_at_400_°C": "Pt(acac)2 → Pt(acac)(CH3) + CH3C(O)CHCO", "log10 of a ceiling on the calculated channels' forward rate per second at 200, 300 and 400 °C": {"ωB97M-V": [-11.1, -5.2, -1.1], "PBE0-D3(BJ)": [-12.0, -6.0, -1.7], "r²SCAN-D4": [-11.6, -5.7, -1.6], "ωB97M(2)": [-12.4, -6.3, -2.0], "CCSD(T)": [-11.7, -5.7, -1.5]}}, "H2O2": {"fastest_at_400_°C": "H2O2 → 2 OH", "doubts": ["The total lacks H2O2 → H2 + O2, which has no rate but may be faster."], "log10 of a ceiling on the calculated channels' forward rate per second at 200, 300 and 400 °C": {"ωB97M-V": [-11.9, -8.1, -5.5], "PBE0-D3(BJ)": [-11.1, -7.5, -4.9], "r²SCAN-D4": [-10.5, -7.0, -4.5], "ωB97M(2)": [-12.1, -8.3, -5.6], "CCSD(T)": [-11.5, -7.8, -5.2]}}}}, "simulated_growth": {"about": "Simulated every 25 °C. Growth is the metal's atoms a nm² in the last cycle, and counts from 0.15. It's unlimited, as in chemical vapour deposition, if it's over 30 or if a dose of the precursor by itself still deposits over a quarter as much after 200 to 1,900 s of it, on the shared steps, which lack any traps or routes that this cycle's add. That deposit may then still be changing, by tenfold or more. What one reactant deposits otherwise is named at about that share, and etching is a net loss of the metal. Such rates assume an endless supply of gas. Self-limited growth needn't be saturated, since the cycle may clear the residues that stop a reactant by itself. A window is where growth is self-limited, the metal's share of the deposit is within 9 at.% of the film's, the precursor doesn't go on depositing with its residues, and no foreign solid is named. One is named only if it's favoured at the end of every dose (in unlimited growth, of the precursor's), among the elements and the incomplete set of compounds, nearly all binary, that were calculated. The face also has to hold over one atom a nm² of each of its foreign elements, even if only in whole ligands, so a solid may be favoured within a window too. Of several, the one that gains most for each of its atoms is named, though another may be more stable. Where the cycles swing, and no solid passes that test in all of them, one that passes it in over half of them is named. All four functionals put every checked deposition from a halide, a carbonyl or RuO4 too far uphill, by about half of its enthalpy's mean size, so a lack of growth, or etching, may be false even where they agree.", "doubt": "The precursor's carbon has no sink in the model's main runs, so any that stays shuts the face, and limits the growth by assumption. A lack of deposition by the precursor alone, or a window's upper end, is therefore no sign that it's stable. In the other limit, if its carbon can also become graphite with no barrier, which may be too easy, the precursor alone first goes on depositing at 175 °C in rev-vdW-DF2. Only bare C atoms and chains become graphite, so any other fragments can jam the face, and delay that by over 100 K. PtO2 leaves as fast as its vapour pressure in the model allows at 425 to 525 °C in rev-vdW-DF2; 625 to 650 °C in r²SCAN+rVV10; 450 to 600 °C in optB88-vdW. That rate is an upper bound, and the pressure can be several powers of ten off, so any etching, onset or end of growth there is unsure. At 100 °C in r²SCAN+rVV10 the cycles don't settle, but swing, and their mean is given. Such swings need the model's uniform layer, and may not be real. Up to 400 °C the film is etched as PtO2 in only some functionals (225 to 400 °C in RPBE), so that may be their error. At 225 °C that gas's vapour pressure is about 1e-15 Pa in rev-vdW-DF2, 1e-23 Pa in r²SCAN+rVV10, 1e-16 Pa in optB88-vdW and 1e0 Pa in RPBE. Near or below the simulated amounts of O*, DFT's layers rebuild the face or react, so their saturation is unsure, and a real face may go on reacting.", "rev-vdW-DF2": {"outcomes": {"50 to 75 °C": "no growth of Pt, with solid C favoured", "100 to 125 °C": "self-limited growth, with solid C favoured", "150 °C": "no growth of Pt, with solid PtO2 favoured", "175 °C": "self-limited growth, with solid C favoured", "200 to 450 °C": "self-limited growth", "475 to 650 °C": "etching"}, "°C": [100, 150, 200, 250, 300, 350, 400], "Pt in a cycle": [0.66, 0.021, 1.6, 1.9, 1.7, 1.3, 1.0], "Pt from the precursor alone, with no sink for its carbon": [0, 0, 0, 0, 0, 0.0062, 0.0076], "Pt from the precursor alone, if its residues can form solids, and its carbon graphite, with no barrier": [0, 0.097, 10, 140, 1400, 9400, 38000], "earlier_cycles_that_did_grow_where_the_last_doesn't,_if_ten_or_more": {"150 °C": 52}, "C left in broken ligands by its first dose": [14, 10, 8.2, 9.2, 8.1, 5.5, 4.2], "at_75_°C_where_the_cycles_give_no_growth": {"left_on_each_nm2": {"O*": 10, "PtO(acac)*": 1.6, "CH3C(O)O*": 0.57, "CH3C(C)O*": 0.57}, "most_limiting_step": "The face is still slowly filling with C and O, of which the doses remove less than they bring."}}, "r²SCAN+rVV10": {"outcomes": {"50 to 75 °C": "no growth of Pt, with solid C favoured", "100 to 125 °C": "self-limited growth, with solid C favoured", "150 to 650 °C": "self-limited growth"}, "°C": [100, 150, 200, 250, 300, 350, 400], "Pt in a cycle": [0.56, 1.4, 1.4, 1.7, 1.8, 1.7, 1.5], "Pt from the precursor alone, with no sink for its carbon": [0, 0, 0, 0, 0, 0.046, 0.16], "Pt from the precursor alone, if its residues can form solids, and its carbon graphite, with no barrier": [0, 0.28, 4.6, 66, 580, 3700, 17000], "where_the_layer_swings_from_cycle_to_cycle_so_that_the_last_ones'_mean_is_given": "100 °C", "C left in broken ligands by its first dose": [14, 14, 8.9, 11, 11, 9.6, 6.6], "at_75_°C_where_the_cycles_give_no_growth": {"left_on_each_nm2": {"O*": 12, "CH2C(O)CHC(CH)O*": 1.4, "CC(O)CHC(O)O*": 0.71, "PtO(acac)*": 0.66}, "most_limiting_step": "None was confirmed. Making CH2C(O)CHC(CH)O* → CH2C(O)CHCO* + CH* ten times faster both ways raises the growth a few cycles later from 1.2e-05 to 4.8e-05, the most of 1 tried that pile up no residue, but that gain fades. Over the last 20 of 200 more cycles the mean growth is 1e-07 with that haste, and 7e-06 without. No other step was followed so long."}}, "optB88-vdW": {"outcomes": {"50 to 75 °C": "no growth of Pt, with solid C favoured", "100 °C": "self-limited growth, with solid C favoured", "125 to 150 °C": "no growth of Pt, with solid C favoured", "175 °C": "no growth of Pt, with solid PtO2 favoured", "200 °C": "no growth of Pt, with solid Pt3O4 favoured", "225 °C": "self-limited growth, with solid C favoured", "250 to 350 °C": "self-limited growth", "375 to 500 °C": "unlimited growth, with solid C favoured", "525 to 650 °C": "etching"}, "°C": [100, 150, 200, 250, 300, 350, 400], "Pt in a cycle": [1.3, 0, 0.11, 4.4, 4.8, 4.0, 3.7], "Pt from the precursor alone, with no sink for its carbon": [0, 0.0085, 0, 0, 0.048, 0.55, 1.2], "Pt from the precursor alone, if its residues can form solids, and its carbon graphite, with no barrier": [0, 0.018, 0.24, 39, 320, 6200, 60000], "still_changing_in_the_last_cycle": "75 °C", "earlier_cycles_that_did_grow_where_the_last_doesn't,_if_ten_or_more": {"125 °C": 42, "150 °C": 15, "175 °C": 16, "200 °C": 29}, "C left in broken ligands by its first dose": [15, 14, 8.6, 9.8, 9.4, 6.2, 4.0], "at_75_°C_where_the_cycles_give_no_growth": {"left_on_each_nm2": {"O*": 6.5, "PtO2*": 2.0, "PtO(acac)*": 1.8, "CH3C(O)O*": 0.2}, "most_limiting_step": "None was found within a few cycles, but making 2 O* → O2* ten times faster both ways helps later. Over the last 20 of 200 more cycles the mean growth is 0.00065 with that haste, and 7.7e-05 without. No other step was followed so long."}}, "RPBE": {"outcomes": {"50 to 200 °C": "no growth of Pt", "225 to 650 °C": "etching"}, "°C": [100, 150, 200, 250, 300, 350, 400], "Pt in a cycle": [0, -0.016, -0.096, -0.39, -1.2, -3.2, -7.5], "Pt from the precursor alone, with no sink for its carbon": [0, 0, 0, 0, 0, 0, 0], "Pt from the precursor alone, if its residues can form solids, and its carbon graphite, with no barrier": [0, 0, 0, 0, 0, 0, 0], "C left in broken ligands by its first dose": [0, 0, 0, 0, 0, 0, 0], "at_200_°C_where_the_cycles_give_no_growth": {"left_on_each_nm2": {"O*": 3.1}}}, "rev-vdW-DF2, if every adsorbate crowds every other": {"50 to 200 °C": "no growth of Pt, with solid C favoured", "225 to 275 °C": "no growth of Pt, with solid Pt3O4 favoured", "300 to 450 °C": "self-limited growth", "475 to 650 °C": "etching"}}, "one_simulated_cycle": {"about": "Cycle 3 of rev-vdW-DF2's simulation at 300 °C, on each nm². Only the largest amounts are given.", "doses": [{"dose": "Pt(acac)2", "gases_given_off_less_taken_up": {"H2(g)": 4.6, "CO2(g)": 3.7, "CO(g)": 1.8, "Pt(acac)2(g)": -1.7, "H2O(g)": 1.3, "Hacac(g)": 0.68, "C2H2(g)": 0.028}, "left_after_its_purge": {"CH2C*": 2.9, "C*": 1.2, "CHC*": 0.33, "CH*": 0.3}}, {"dose": "H2O2", "gases_given_off_less_taken_up": {"H2O(g)": 360, "H2O2(g)": -360, "O2(g)": 170, "CO2(g)": 8.1, "H2(g)": 0.0091}, "left_after_its_purge": {"O*": 5.1}}]}, "simulated_window_up_to_400_°C": {"rev-vdW-DF2": "200 to 400 °C", "r²SCAN+rVV10": "150 to 400 °C", "optB88-vdW": "250 to 350 °C", "RPBE": "none", "agreement": "The functionals disagree on whether there is one.", "rev-vdW-DF2, if every adsorbate crowds every other": "300 to 400 °C", "rev-vdW-DF2, if the steps whose tops weren't found have no barrier": "200 to 400 °C", "what the precursor's own deposition leaves of each window if its carbon can also become graphite with no barrier": {"rev-vdW-DF2": "none", "r²SCAN+rVV10": "150 °C", "optB88-vdW": "none"}, "caveat": "Within rev-vdW-DF2's window, a long dose of the precursor by itself favours solid C. It might go on decomposing on that solid, which the model can't show, so a real window may end far lower.", "solids_within_a_cycle": "At 300 °C rev-vdW-DF2 favours solid C after Pt(acac)2, by 1.09 eV an atom; and Pt3O4 after H2O2, by 0.27 eV an atom. The model keeps such atoms on top, for another dose to remove, so a real film may be less pure, or that solid.", "self-limited growth, without the window's other conditions": {"rev-vdW-DF2": "100 to 125 and 175 to 400 °C", "r²SCAN+rVV10": "100 to 400 °C", "optB88-vdW": "100 and 225 to 350 °C", "RPBE": "none"}}}